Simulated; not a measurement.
{"formula": "TlBiCdCl6", "space_group": "P-31c", "property": "Bader charges", "method": {"name": "r²SCAN+rVV10, with Bader's analysis of the density", "program": "our DFT code", "known_error": "In our tests on over 100 crystals, our DFT code's and VASP's mean charges of an element differed by 0.01 e in the median, and by about 0.3 e at most, in perchlorates, where our DFT code's match a calculation with all the electrons."}, "notes": ["A Bader charge is not an oxidation state: in a salt it's usually smaller, and in an alloy it also counts how the atoms share the space.", "Our own script averages the atoms' charges, and gives any maximum of the density on a bond between two like atoms of a non-metal or metalloid to those atoms.", "The values leave out spin–orbit coupling.", "The remaining notes are on the crystal's structure and ground state.", "Without spin–orbit coupling, the gap in r²SCAN+rVV10 of a compound of Pb, Bi or Po can be far wider than the real one, as it is in PbTe and Bi₂Te₃.", "With spin–orbit coupling a gap in r²SCAN+rVV10 is usually too narrow, so it needn't be nearer the real one than the gap without."], "structure": {"cell": {"a": 6.959, "c": 13.287}, "sites": [["Tl", "2b", 0, 0, 0], ["Bi", "2c", "1/3", "2/3", 0.25], ["Cd", "2d", "2/3", "1/3", 0.25], ["Cl", "12i", 0.0096, 0.3785, 0.6343]], "relaxed_in": "r²SCAN+rVV10", "starting_structure": "a calculated one from the Alexandria database"}, "values": {"mean_charges_e": {"Tl": 0.79, "Bi": 1.76, "Cd": 1.23, "Cl": -0.63}, "mean_basin_volumes_Å3": {"Tl": 32.7, "Bi": 20.5, "Cd": 15.9, "Cl": 33.6}}, "ground_state": {"method": "r²SCAN+rVV10", "program": "our DFT code", "energy_above_hull_meV_per_atom": 31, "magnetic_order": "none"}, "notes_on_the_results": {"notes": ["The basins leave out 3% of the cell, where the density is under 0.001 electrons per bohr³."]}, "run_times": {"this_property": ["Our DFT code, r²SCAN+rVV10 single point with Bader charges (18 atoms, 75 k-points): 46 s on 4 vCPUs (Intel Xeon)."]}}